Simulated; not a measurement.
{"formula": "La2CuAl7", "space_group": "P4mm", "property": "orbital make-up of the electronic states", "method": {"name": "r²SCAN, with Löwdin's projections of the states", "program": "our DFT code", "known_error": "In our tests on 61 crystals, our DFT code and VASP agreed within 0.05 eV on a centre and 1 point on a share nine times in ten, but another choice of orbitals often changes a share by 10 to 60% of itself, and typically moves a centre by 0.1 eV, or by 0.3 for an early metal's d and 0.7 for a metal's p."}, "notes": ["Our DFT code projects the states on free atoms' orbitals, made orthogonal by Löwdin's method, and our own script averages over energy, so counts and shares are approximate.", "A shell's centre is the mean energy of the middle 80% of its filled states, over all its element's atoms, and its marks are the means around their 10% and 90% points. Its count includes its share of the bonds, so a formally empty shell has one too.", "Energies are from the Fermi level, and states are counted down to −12 eV, or −17 for La 5d and Al 3p. A shell may have gaps between its marks, so its centre is a mean and needn't be a level. Weight in a distant band can pull a mark far out, and the centre too.", "Densities of states are of both spins, and are converged to about 5%, except beside narrow peaks and in dips. Those at the Fermi level are averaged over about 0.1 eV, so beside a steep edge they take in its tail.", "The rest of the states lies in shells that aren't named, such as most elements' outer s, or in no orbital, as between the atoms. Most metals' empty p shells aren't projected on, so their neighbours' counts and shares take in part of that weight.", "The d shell of La is wide enough to take in part of the neighbours' states, so its weight in the filled states and at the Fermi level can be too high.", "The f shell of La is empty in the free atom, so its count is mixed in from other states, and its weight in the filled states and at the Fermi level depends much on the projection."], "structure": {"cell": {"a": 4.31, "c": 10.951}, "sites": [["La", "1a", 0, 0, 0], ["La", "1b", 0.5, 0.5, 0.4979], ["Cu", "1a", 0, 0, 0.3736], ["Al", "1a", 0, 0, 0.5945], ["Al", "1b", 0.5, 0.5, 0.115], ["Al", "1b", 0.5, 0.5, 0.8816], ["Al", "2c", 0.5, 0, 0.2594], ["Al", "2c", 0.5, 0, 0.7417]], "relaxed_in": "r²SCAN", "starting_structure": "a calculated one from the Materials Project"}, "values": {"filled_shells": {"La 5d": {"electrons_per_atom": 2.3, "centre_eV": -2.47, "lower_mark_eV": -6.2, "upper_mark_eV": -0.6}, "La 4f": {"electrons_per_atom": 0.2, "centre_eV": -1.65, "lower_mark_eV": -4.5, "upper_mark_eV": -0.2}, "Cu 3d": {"electrons_per_atom": 9.7, "centre_eV": -3.82, "lower_mark_eV": -4.4, "upper_mark_eV": -3.0}, "Al 3p": {"electrons_per_atom": 2.1, "centre_eV": -3.33, "lower_mark_eV": -7.2, "upper_mark_eV": -1.0}}, "states_at_the_fermi_level_per_eV_per_atom": 0.27, "mean_states_per_eV_per_atom_in_ranges_from_the_fermi_level": {"−1.5 to 0 eV": 0.33, "−0.3 to 0 eV": 0.24, "0 to 0.3 eV": 0.44, "0 to 1.5 eV": 0.59}, "shares_at_the_fermi_level_percent": {"Al 3p": 43, "La 5d": 28, "La 4f": 8, "Cu 3d": 2, "the rest": 20}, "states_at_the_fermi_level_per_eV_per_atom_of_its_element": {"La 5d": 0.38, "La 4f": 0.1, "Cu 3d": 0.045, "Al 3p": 0.16}}, "ground_state": {"method": "r²SCAN", "program": "our DFT code", "energy_above_hull_meV_per_atom": 0, "magnetic_order": "none"}, "notes_on_the_results": {"notes": ["Within 1.5 eV of the Fermi level the density of states, per eV and atom and averaged over about 0.1 eV, is highest (0.88) at +1.35 eV. Within 1.5 eV of the Fermi level it is lowest (0.20) at −0.05 eV."]}, "run_times": {"this_property": ["Our DFT code, r²SCAN single point with density of states (10 atoms, 256 k-points, 1,350-point k-mesh for the density of states): 21 s on 16 vCPUs (AMD EPYC)."]}}